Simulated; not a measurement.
{"formula": "K3Sr2PtO6", "space_group": "C2/m", "property": "effective masses", "method": {"name": "r²SCAN without spin–orbit coupling or phonons, as the bare bands' conductivity masses, averaged over each edge's carriers at 300 K", "program": "The DFT code and BoltzTraP2 26.3.1"}, "notes": ["A carrier's mass is the harmonic mean over directions.", "The distance to the next band is the least at one k-point, among the states within 0.1 eV of the edge.", "Spin–orbit coupling on its heavy atoms can change the masses markedly.", "The moments are held in their order, which a real crystal may have lost at 300 K. Another order, even of nearly the same energy, can halve or double a heavy mass.", "Values are capped at 50 mₑ. A heavier mass is only rough, and the interpolation's noise can make it far too light.", "The remaining notes are on the crystal's structure and ground state.", "The magnetic orders were compared without spin–orbit coupling, which is strong on Pt, and can change which is lowest.", "r²SCAN can choose the wrong magnetic order, or give one to a crystal that really has none."], "caution": "Some of these results are doubtful; see the notes after them.", "values": {"electron_mass_mₑ": 23, "electron_masses_by_direction_mₑ": {"along b": 12, "at 3° from a": 22, "at 3° from the normal to the ab plane": "over 50"}, "electron_density_of_states_mass_mₑ": 15, "effective_density_of_conduction_states_at_300_K_per_cm3": 1.5e+21, "distance_to_the_next_conduction_band_of_its_spin_eV": 2.34, "hole_mass_mₑ": 5.6, "hole_masses_by_direction_mₑ": {"at 6° from a": 2.2, "at 6° from the normal to the ab plane": 14, "along b": "over 50"}, "hole_density_of_states_mass_mₑ": 12, "effective_density_of_valence_states_at_300_K_per_cm3": 1.1e+21, "distance_to_the_next_valence_band_of_its_spin_eV": 0.02}, "structure": {"cell": {"a": 6.082, "b": 10.465, "c": 6.455, "beta": 109.03}, "sites": [["K", "2a", 0, 0, 0], ["K", "4g", 0, 0.3373, 0], ["Sr", "4h", 0, 0.1664, 0.5], ["Pt", "2d", 0, 0.5, 0.5], ["O", "4i", 0.2811, 0, 0.6915], ["O", "8j", 0.2014, 0.362, 0.6905]], "relaxed_in": "r²SCAN", "starting_structure": "a calculated one from the Alexandria database"}, "ground_state": {"method": "r²SCAN", "program": "dft", "energy_above_hull_meV_per_atom": 29, "magnetic_order": "antiferromagnetic"}, "notes_on_the_results": {"notes": ["Electrons: 12.2 mₑ along b, 21.8 at 3° from a and 300 at 3° from the normal to the ab plane, with a harmonic mean of 22.8. Their density-of-states mass, with all bands and valleys, is 15.1 mₑ. At the edge's own wavevector, the next band of its spin lies 2.56 eV higher. Among the states within 0.1 eV of the edge, that vertical distance falls to about 2.34 eV.", "Holes: 2.24 mₑ at 6° from a, 13.6 at 6° from the normal to the ab plane and 56 along b, with a harmonic mean of 5.58. Their density-of-states mass, with all bands and valleys, is 12.3 mₑ. At the edge's own wavevector, the next band of its spin lies 0.22 eV lower. Among the states within 0.1 eV of the edge, that vertical distance falls to about 0.02 eV.", "The gap of these bands, 0.14 eV, is well under HSE06's, 1.27, but HSE06 can overstate the gaps of such compounds, so either may be the nearer.", "The real crystal may be a metal, without these band edges.", "The magnetic cell is twice as large as the crystal's primitive cell. That folds the bands, so the next band can be the same one, brought from another wavevector.", "The remaining notes are on the crystal's structure and ground state.", "Without a U, the gap in r²SCAN of a compound with moments on an open d shell can be several times too narrow.", "Spin–orbit coupling takes the ground state's largest spin moment from 0.35 to 0.13 μB."], "on_the_method": {"known_error": "We have no test on magnets or on bands as narrow as its electrons' and holes', whose masses depend strongly on the functional, and whose real carriers often hop as small polarons."}}, "run_times": {"this_property": ["r²SCAN single point with band energies, 5 runs (24 atoms, 256 k-points, spin-polarised): from 26 s (bands at 44 k-points) to 3.1 min (bands at 320 k-points) on 16 vCPUs, summing to 6.8 min.", "BoltzTraP2, band interpolation and Boltzmann transport (24 atoms, 10 bands, 563 irreducible k-points): 7 s on 4 vCPUs (AMD EPYC).", "Together these used 1.8 vCPU-hours."]}}